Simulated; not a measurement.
{"formula": "Ca3Ge2P4", "space_group": "P2_1/c", "property": "Seebeck coefficient against doping and temperature", "of": {"carriers": "holes"}, "method": {"name": "Boltzmann equation at a constant relaxation time, on HSE06's bands with spin–orbit coupling, as our own script fitted them to its levels and r²SCAN's", "program": "The DFT code and BoltzTraP2 26.3.1", "known_error": "In our tests on 16 doped crystals with gaps under 1 eV in r²SCAN, it missed 66 measured coefficients by 20 μV/K in the median, and nine in ten by under 70. Our checks add no k-points between the lines that a note describes, so a value can occasionally be off by several times what they show, above all where many bands cross near an edge, as in a supercell."}, "notes": ["Each mass is that of one parabolic band with as many holes and the same conductivity or Seebeck coefficient.", "The values without an axis are for grains of all orientations side by side. In so low a symmetry the axes are the conductivity's principal ones, which are found anew at each doping and temperature.", "While one sign of carrier conducts, the coefficient depends on how the relaxation time changes with energy, and not on its length. The second set of values has scattering in proportion to the density of states, which in doped crystals missed measurements by more, nearly always falling short, and sometimes had the wrong sign.", "Doping only moves the Fermi level in the static crystal's bands, which is crude at 10²¹ per cm³. Phonon drag and polarons are left out, and whether the crystal can be so doped or so heated isn't calculated."], "caution": "Some of these results are doubtful; see the notes after them.", "structure": {"cell": {"a": 7.127, "b": 17.474, "c": 7.056, "beta": 111.73}, "sites": [["Ca", "4e", 0.2157, 0.1831, 0.0117], ["Ca", "4e", 0.2571, 0.0607, 0.5115], ["Ca", "4e", 0.2622, 0.5596, 0.5043], ["Ge", "4e", 0.2092, 0.6259, 0.0303], ["Ge", "4e", 0.3187, 0.742, 0.9158], ["P", "4e", 0.0049, 0.5592, 0.7502], ["P", "4e", 0.0367, 0.6852, 0.224], ["P", "4e", 0.4905, 0.1974, 0.7731], ["P", "4e", 0.4998, 0.5661, 0.2448]], "relaxed_in": "r²SCAN", "starting_structure": "a measured one from the Crystallography Open Database"}, "values": {"net_doping_per_cm3": [1e+18, 1e+19, 1e+20, 1e+21], "seebeck_coefficient_microvolt_per_K": {"300 K": [436, 242, 83, 39], "600 K": [525, 328, 148, 66], "900 K": [586, 390, 205, 90]}, "seebeck_coefficient_with_scattering_by_density_of_states_microvolt_per_K": {"300 K": [392, 200, 48, -26], "600 K": [471, 274, 92, -27], "900 K": [519, 322, 132, -13]}, "seebeck_coefficient_by_axis_microvolt_per_K": {"best conducting": {"300 K": [433, 240, 80, 51], "600 K": [516, 319, 135, 85], "900 K": [568, 370, 181, 111]}, "second": {"300 K": [429, 235, 76, 39], "600 K": [514, 318, 139, 64], "900 K": [576, 381, 206, 87]}, "third": {"300 K": [455, 261, 98, null], "600 K": [554, 357, 176, null], "900 K": [623, 426, 231, null]}}, "conductivity_over_relaxation_time_1e18_per_ohm_m_s": {"300 K": [0.044, 0.44, 4.0, 20], "600 K": [0.04, 0.39, 3.6, 20], "900 K": [0.033, 0.33, 3.0, 18]}, "conductivity_over_relaxation_time_by_axis_1e18_per_ohm_m_s": {"best conducting": {"300 K": [0.055, 0.54, 4.8, 28], "600 K": [0.048, 0.47, 4.2, 26], "900 K": [0.038, 0.37, 3.3, 24]}, "second": {"300 K": [0.051, 0.5, 4.2, 18], "600 K": [0.043, 0.42, 3.7, 18], "900 K": [0.034, 0.34, 3.0, 16]}, "third": {"300 K": [0.027, 0.28, 3.0, null], "600 K": [0.029, 0.29, 3.0, null], "900 K": [0.029, 0.29, 2.8, null]}}, "undoped_seebeck_coefficient_microvolt_per_K": {"600 K": -155, "900 K": -183}, "undoped_seebeck_coefficient_with_scattering_by_density_of_states_microvolt_per_K": {"600 K": 437, "900 K": 216}, "undoped_seebeck_coefficient_by_axis_microvolt_per_K": {"best conducting": {"600 K": -440, "900 K": -413}, "second": {"600 K": -335, "900 K": -194}, "third": {"600 K": 577, "900 K": null}}, "undoped_conductivity_over_relaxation_time_1e18_per_ohm_m_s": {"600 K": 9.9e-06, "900 K": 0.0015}, "undoped_conductivity_over_relaxation_time_by_axis_1e18_per_ohm_m_s": {"best conducting": {"600 K": 1.3e-05, "900 K": 0.002}, "second": {"600 K": 8.7e-06, "900 K": 0.0013}, "third": {"600 K": 7.4e-06, "900 K": 0.001}}, "undoped_carriers_of_each_sign_per_cm3": {"600 K": 110000000000000.0, "900 K": 1.9e+16}, "fermi_level_below_the_valence_band_top_eV": {"300 K": [-0.07, 0.0, 0.11, 0.38], "600 K": [-0.19, -0.07, 0.09, 0.36], "900 K": [-0.34, -0.16, 0.04, 0.33]}, "conductivity_mass_in_electron_masses": {"300 K": [0.63, 0.64, 0.7, 1.4], "600 K": [0.71, 0.71, 0.78, 1.4], "900 K": [0.84, 0.85, 0.93, 1.6]}, "seebeck_mass_in_electron_masses": {"300 K": [0.64, 0.64, 0.63, 1.3], "600 K": [0.64, 0.64, 0.64, 1.1], "900 K": [0.69, 0.69, 0.72, 1.1]}, "highest_power_factor_over_relaxation_time_1e10_W_per_m_K2_s": {"300 K": 3.2, "600 K": 8.6, "900 K": 15}, "doping_at_that_power_factor_per_cm3": {"300 K": 4e+19, "600 K": 1e+21, "900 K": 8e+20}, "seebeck_coefficient_at_that_power_factor_microvolt_per_K": {"300 K": 146, "600 K": 66, "900 K": 97}, "with_a_coefficient_of_at_least_100_microvolt_per_K": {"highest_power_factor_over_relaxation_time_1e10_W_per_m_K2_s": {"600 K": 7.9, "900 K": 15}, "doping_at_that_power_factor_per_cm3": {"600 K": 1e+20, "900 K": 7e+20}, "seebeck_coefficient_at_that_power_factor_microvolt_per_K": {"600 K": 150, "900 K": 101}}, "gap_of_these_bands_eV": 1.37}, "ground_state": {"method": "r²SCAN", "program": "dft", "energy_above_hull_meV_per_atom": 0, "magnetic_order": "none"}, "notes_on_the_results": {"notes": ["The bands are r²SCAN's, corrected by a fit to HSE06's own levels at 35 k-points. Near the edges the fit misses a point that is left out of it by about 2 meV, on average.", "The bands have a gap of 1.37 eV, against a gap of 1.00 eV in r²SCAN with spin–orbit coupling.", "The sums count the calculated bands' states within 1.2 eV of the band edges, with BoltzTraP2's limit on the Fermi function's argument (fd._FD_XMAX) set to 60. For the second set, our script finds the mean squared velocity at each energy in bins of 0.005 meV, on up to eight randomly shifted k-meshes.", "BoltzTraP2 interpolated the bands from 837 k-points that symmetry leaves distinct, and misses further points near the edges by about 2 meV. The crystal's lattice planes lie up to 17.5 Å apart, so each k-point near a band edge was put on a line of 16 across the zone, at right angles to those planes. As a check, the sums were repeated with lines of half as many, and with a Fourier series that is smoother from one line to the next, each time with other random shifts. That changes the given tables of Seebeck coefficients and conductivities by 5% or less, with a coefficient's size taken as at least 86 μV/K and at most 500. Any that it changes by over 5%, or doesn't give, is null, as is an axis's coefficient wherever its conductivity is. So is any mass or power factor that rests on one, or itself changes by over 10%, or whose best doping isn't settled.", "The undoped values hang on the gap, and the coefficient above all on the assumption that electrons and holes have the same relaxation time. At 600 and 900 K the two sets disagree even in its sign, so the bands alone don't settle it. At 600 and 900 K they hold only for a perfect crystal, since a real one's defects can outnumber so few carriers. At 300 K so few carriers cross the gap that they aren't given.", "The highest power factor is sought among the dopings of 10¹⁷ to 10²¹ per cm³ that give the coefficient the carriers' own sign, and leave the Fermi level within 0.5 eV of the gap. At 600 K it is still rising at one of those limits. At 600 and 900 K its coefficient is under 100 μV/K in size, so the carriers' own conduction of heat would leave a poor thermoelectric.", "The remaining notes are on the crystal's structure and ground state.", "At its size, the gap in r²SCAN is typically 20 to 40% too narrow, by our tests, and can be under half the real one."]}, "run_times": {"this_property": ["r²SCAN+SOC single point with band energies, 10 runs (36 atoms, 12 k-points): from 52 s (bands at 5 k-points) to 4.0 min (bands at 48 k-points) on 16 vCPUs (Intel Xeon), summing to 27 min.", "Gaussian-process model of a hybrid's correction to the bands, 3 runs: 2 to 3 s each on 4 vCPUs (Intel Xeon), summing to 7 s.", "HSE06+SOC single point with band energies, 5 runs (36 atoms, 9 k-points, bands at 6 k-points, light settings): 15 to 19 min each on 8 vCPUs (Intel Xeon), summing to 84 min.", "r²SCAN+SOC single point with band energies, 11 runs (36 atoms, 12 k-points): from 2.5 min (bands at 48 k-points) to 11 min (bands at 49 k-points) on 16 vCPUs (Intel Xeon), summing to 62 min.", "BoltzTraP2, band interpolation and Boltzmann transport, 3 runs (36 atoms, 22 bands): from 11 s (434 irreducible k-points) to 32 s (837 irreducible k-points) on 4 vCPUs (AMD EPYC), summing to 69 s.", "Together these used 35 vCPU-hours."]}}